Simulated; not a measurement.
{"formula": "Ta5GaGe2", "space_group": "I4/mcm", "property": "electric field gradients and quadrupole couplings", "method": {"name": "r²SCAN", "program": "dft", "known_error": "In our tests on 74 crystals, 83 quadrupole couplings of various elements lay typically 10% from the measured ones, and within 25% four times in five, though small ones can be far off."}, "notes": ["The gradients are for atoms at rest. Vzz is the tensor's principal value of largest size. A coupling is the size of eQVzz/h, for the isotope's tabulated quadrupole moment Q (Stone, IAEA, INDC(NDS)-0833, 2021). A site's number counts its element's sites in the structure's order.", "Spin–orbit coupling is left out, which can move the gradients at and beside Ta. In our tests it moved some heavy elements' by next to nothing, and Bi's in Bi₂Se₃ by over half."], "caution": "Some of these results are doubtful; see the notes after them.", "structure": {"cell": {"a": 10.134, "c": 5.136}, "sites": [["Ta", "4b", 0, 0.5, 0.25], ["Ta", "16k", 0.0755, 0.2226, 0], ["Ga", "4a", 0, 0, 0.25], ["Ge", "8h", 0.1657, 0.6657, 0]], "relaxed_in": "r²SCAN", "starting_structure": "a guess, made by putting other elements into a structure that a learned potential had relaxed, and scaling its cell"}, "values": {"sites": {"Ta1": {"Vzz_1e21_V_per_m2": -12.5, "asymmetry": 0.0, "isotope": "181Ta", "quadrupole_coupling_size_MHz": 962, "highest_NQR_line_MHz": 206}, "Ta2": {"Vzz_1e21_V_per_m2": -6.59, "asymmetry": 0.9, "isotope": "181Ta", "quadrupole_coupling_size_MHz": 505, "highest_NQR_line_MHz": 98.7}, "Ga": {"Vzz_1e21_V_per_m2": 4.33, "asymmetry": 0.0, "Vzz_axis": "along c (towards a neighbouring Ga)", "isotope": "69Ga", "quadrupole_coupling_size_MHz": 17.9, "highest_NQR_line_MHz": 8.95}, "Ge": {"Vzz_1e21_V_per_m2": 9.08, "asymmetry": 0.37, "isotope": "73Ge", "quadrupole_coupling_size_MHz": 43.0, "highest_NQR_line_MHz": 7.09}}}, "ground_state": {"method": "r²SCAN", "program": "dft", "energy_above_hull_meV_per_atom": 24, "magnetic_order": "none"}, "notes_on_the_results": {"notes": ["By Löwdin's projections, Ga's p orbital along the axis of Vzz holds 0.77 electrons, and the two across it 0.92 each on average. These counts move charge from anions to cations, so they compare only between sites with like neighbours, and to about 0.03 electron. In our tests an imbalance of under 0.2 electron followed the gradient poorly.", "At Ta1, Ta2 and Ge, a coarser mesh of k-points may change the gradient by up to a quarter, or by 0.04 × 10²¹ V/m² where it is small.", "Where the asymmetry is near 1, Vzz's sign and axis say little.", "The remaining notes are on the crystal's structure and ground state.", "The crystal lies 24 meV per atom above another structure of this formula, one built by analogy with a form of Ta₅GaB₂, in space group I4/mcm too but with its atoms arranged differently.", "Spin–orbit coupling takes the ground state's density of states at the Fermi level from 0.63 to 0.49 per eV per atom."]}, "run_times": {"this_property": ["r²SCAN single point with electric field gradients (16 atoms, 1,029 k-points): 10 s on 16 vCPUs (AMD EPYC).", "r²SCAN single point with electric field gradients (16 atoms, 360 k-points): 16 s on 4 vCPUs (AMD EPYC).", "r²SCAN single point (16 atoms, 360 k-points): 26 s on 4 vCPUs (AMD EPYC).", "Together these used 5.5 vCPU-minutes."]}}